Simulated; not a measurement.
{"formula": "C12H6MnN2O4", "space_group": "C2/c", "property": "electric field gradients and quadrupole couplings", "method": {"name": "r²SCAN+rVV10", "program": "dft", "known_error": "In our tests on 74 crystals, none a known magnet or with a U, 83 quadrupole couplings lay typically 10% from the measured ones, but small ones can be far off, and in four salts with nearly degenerate d orbitals Fe's Mössbauer splittings were mostly 1.6 to 3 times too large."}, "notes": ["The gradients are for atoms at rest. Vzz is the tensor's principal value of largest size. A coupling is the size of eQVzz/h, for the isotope's tabulated quadrupole moment Q (Stone, IAEA, INDC(NDS)-0833, 2021). A site's number counts its element's sites in the structure's order.", "The gradients are those of the magnetic state, whose order, uneven filling of the orbitals or slight distortion can give a site a gradient or an asymmetry that the structure's symmetry forbids. Where it makes a site's atoms differ, the largest is given. An NQR line leaves out the hyperfine field of that order, which would split it.", "Our tests had no ²H, and no ¹⁴N in a molecule. Where water or a CH₃, NH₃ or NH₄ group turns, a measured coupling is an average, and can be far smaller.", "The remaining notes are on the crystal's structure and ground state.", "Without a U, the gap in r²SCAN+rVV10 of a compound with moments on an open d shell can be several times too narrow.", "r²SCAN+rVV10 can choose the wrong magnetic order, or give one to a crystal that really has none."], "caution": "Some of these results are doubtful; see the notes after them.", "values": {"sites": {"Mn": {"Vzz_1e21_V_per_m2": 1.74, "asymmetry": 0.42, "Vzz_axis": "along a", "isotope": "55Mn", "quadrupole_coupling_size_MHz": 13.9, "highest_NQR_line_MHz": 4.04}, "C1": {"Vzz_1e21_V_per_m2": 2.46, "asymmetry": 0.71}, "C2": {"Vzz_1e21_V_per_m2": 2.94, "asymmetry": 0.07}, "C3": {"Vzz_1e21_V_per_m2": 3.46, "asymmetry": 0.23}, "C4": {"Vzz_1e21_V_per_m2": 3.55, "asymmetry": 0.84}, "C5": {"Vzz_1e21_V_per_m2": 3.07, "asymmetry": 0.06}, "C6": {"Vzz_1e21_V_per_m2": 3.59, "asymmetry": 0.21}, "O1": {"Vzz_1e21_V_per_m2": -12.1, "asymmetry": 0.54, "isotope": "17O", "quadrupole_coupling_size_MHz": 7.47, "highest_NQR_line_MHz": 2.13}, "O2": {"Vzz_1e21_V_per_m2": -13.5, "asymmetry": 0.55, "isotope": "17O", "quadrupole_coupling_size_MHz": 8.35, "highest_NQR_line_MHz": 2.38}, "N": {"Vzz_1e21_V_per_m2": -7.85, "asymmetry": 0.16, "isotope": "14N", "quadrupole_coupling_size_MHz": 3.88, "highest_NQR_line_MHz": 3.07}, "H1": {"Vzz_1e21_V_per_m2": 2.89, "asymmetry": 0.06, "isotope": "2H", "quadrupole_coupling_size_MHz": 0.2, "highest_NQR_line_MHz": 0.153}, "H2": {"Vzz_1e21_V_per_m2": 2.89, "asymmetry": 0.04, "isotope": "2H", "quadrupole_coupling_size_MHz": 0.2, "highest_NQR_line_MHz": 0.152}, "H3": {"Vzz_1e21_V_per_m2": 2.66, "asymmetry": 0.07, "isotope": "2H", "quadrupole_coupling_size_MHz": 0.184, "highest_NQR_line_MHz": 0.141}}}, "structure": {"cell": {"a": 12.084, "b": 14.621, "c": 8.944, "beta": 132.87}, "sites": [["Mn", "4e", 0, 0.034, 0.25], ["C", "8f", 0.0604, 0.244, 0.249], ["C", "8f", 0.133, 0.3247, 0.2762], ["C", "8f", 0.1787, 0.0886, 0.7007], ["C", "8f", 0.2022, 0.1626, 0.209], ["C", "8f", 0.2274, 0.2587, 0.7782], ["C", "8f", 0.2405, 0.324, 0.2621], ["O", "8f", 0.1413, 0.0748, 0.7994], ["O", "8f", 0.1569, 0.0347, 0.5727], ["N", "8f", 0.0988, 0.163, 0.2233], ["H", "8f", 0.1104, 0.3882, 0.3131], ["H", "8f", 0.1462, 0.2621, 0.794], ["H", "8f", 0.2261, 0.0964, 0.1823]], "relaxed_in": "r²SCAN+rVV10", "starting_structure": "a measured one from the Crystallography Open Database"}, "ground_state": {"method": "r²SCAN+rVV10", "program": "dft", "energy_above_hull_meV_per_atom": 219, "magnetic_order": "antiferromagnetic"}, "notes_on_the_results": {"notes": ["By Löwdin's projections, Mn's d orbitals hold 5.20 electrons, and dxy + dx²−y² − (dxz + dyz)/2 − dz² is 0.00, with z along the axis of Vzz. These counts move charge from anions to cations, so they compare only between sites with like neighbours, and to about 0.03 electron. A positive imbalance makes Vzz more positive, but uneven p orbitals, which aren't counted, often outweigh it.", "Where the asymmetry is near 1, Vzz's sign and axis say little."]}, "run_times": {"this_property": ["r²SCAN+rVV10 single point with electric field gradients (50 atoms, 75 k-points, spin-polarised): 2.1 min on 16 vCPUs (AMD EPYC).", "r²SCAN+rVV10 single point (50 atoms, 75 k-points, spin-polarised): 3.4 min on 16 vCPUs (AMD EPYC).", "Together these used 87 vCPU-minutes."]}}